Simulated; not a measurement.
{"formula": "Fr2AgCmCl6", "space_group": "Fm-3m", "property": "band gap", "method": {"name": "HSE06, without phonons or spin–orbit coupling, but for the values that name the coupling", "program": "dft", "known_error": "We have no test on such magnets, and in our tests on four magnetic dioxides of actinides HSE06 missed the measured gap by 0.3 eV on average."}, "notes": ["The least direct gap is taken within one spin.", "That is with the moments along c, and is only an estimate, since a magnet's band edges may be other states in the two methods.", "The remaining notes are on the crystal's structure and ground state.", "Nearly all the compounds of Cm and Fr from which the hull is built are copies of like elements' compounds, so a missing competing phase is likelier than usual.", "r²SCAN+rVV10 can choose the wrong magnetic order, or give one to a crystal that really has none."], "caution": "The crystal's structure or ground state is in some doubt; see the notes after the results.", "values": {"band_gap_eV": 4.67, "gap_type": "indirect", "valence_top_at": "L", "conduction_bottom_at": "Γ", "least_direct_gap_eV": 5.4, "least_direct_gap_at": "L", "band_gap_with_spin_orbit_eV": 4.49}, "structure": {"cell": {"a": 10.779}, "sites": [["Fr", "8c", 0.25, 0.25, 0.25], ["Ag", "4a", 0, 0, 0], ["Cm", "4b", 0.5, 0.5, 0.5], ["Cl", "24e", 0.2509, 0, 0]], "relaxed_in": "r²SCAN+rVV10", "starting_structure": "a guess, made by putting other elements into another crystal's structure, with its cell estimated from like compounds, by learned potentials and a fit to DFT's volumes"}, "ground_state": {"method": "r²SCAN+rVV10", "program": "dft", "energy_above_hull_meV_per_atom": 0, "band_gap_eV": 3.14, "band_gap_with_spin_orbit_eV": 2.97, "magnetic_order": "ferromagnetic", "kind_of_order_is_decided_in_this_method": false}, "notes_on_the_results": {"notes": ["Both edges belong to the majority spin.", "The gap with spin–orbit coupling is HSE06's, less the 0.18 eV that the coupling takes from the gap in r²SCAN+rVV10 on this structure.", "The remaining notes are on the crystal's structure and ground state.", "The magnetic order is undecided, since the lowest states are too close to rank with confidence. The spins lie 7.6 Å or more apart and hardly couple, so they would be paramagnetic at all but the lowest temperatures."]}, "run_times": {"this_property": ["HSE06 single point with band energies (10 atoms, 16 k-points, bands at 2 k-points, spin-polarised): 2.4 min on 16 vCPUs (Intel Xeon)."]}}